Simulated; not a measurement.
{"formula": "Sc2Rh5AlB2", "space_group": "P4/mbm", "property": "Seebeck coefficient against doping and temperature", "of": {"carriers": "electrons"}, "method": {"name": "Boltzmann equation at a constant relaxation time, on r²SCAN's bands with spin–orbit coupling", "program": "The DFT code and BoltzTraP2 26.3.1", "known_error": "In our tests on six undoped semimetals at 300 K, it had the wrong sign in four, and missed the measured coefficients by 9 to 177 μV/K. In later tests with the DFT code on ScAs and WSi₂, whose bands overlap by over 1 eV, it had the right signs, and missed their small coefficients by up to 7 μV/K. Our only test on a doped crystal whose bands overlap by over 0.1 eV in r²SCAN was Cu₃SbSe₄, which is really a semiconductor, and there it missed measured coefficients by up to 340 μV/K. Our checks add no k-points between the lines that a note describes, so a value can occasionally be off by several times what they show, above all where many bands cross near an edge, as in a supercell."}, "notes": ["Each mass is that of one parabolic band with as many electrons and the same conductivity or Seebeck coefficient. Those are of the electrons alone, and count the undoped crystal's own among them.", "The values without an axis are for grains of all orientations side by side.", "While one sign of carrier conducts, the coefficient depends on how the relaxation time changes with energy, and not on its length. The second set of values has scattering in proportion to the density of states, which in doped crystals missed measurements by more, nearly always falling short, and sometimes had the wrong sign. Among undoped semimetals it had the measured sign in CoSi, NbP, NbAs, TaAs and ScAs, but on r²SCAN's bands not in Fe₂VAl.", "Doping only moves the Fermi level in the static crystal's bands, which is crude at 10²¹ per cm³. Phonon drag and polarons are left out, and whether the crystal can be so doped or so heated isn't calculated."], "caution": "Some of these results are doubtful; see the notes after them.", "values": {"net_doping_per_cm3": [1e+18, 1e+19, 1e+20, 1e+21], "seebeck_coefficient_microvolt_per_K": {"300 K": [27, 27, 27, 26], "600 K": [37, 37, 37, 28], "900 K": [32, 32, 31, 18]}, "seebeck_coefficient_with_scattering_by_density_of_states_microvolt_per_K": {"300 K": [0, 0, -1, -17], "600 K": [-14, -14, -15, -21], "900 K": [-18, -18, -18, -21]}, "seebeck_coefficient_by_axis_microvolt_per_K": {"a": {"300 K": [47, 47, 48, 66], "600 K": [78, 78, 80, 92], "900 K": [88, 88, 88, 89]}, "c": {"300 K": [12, 12, 11, 5], "600 K": [9, 9, 8, -4], "900 K": [-4, -4, -5, -17]}}, "conductivity_over_relaxation_time_1e18_per_ohm_m_s": {"300 K": [130, 130, 130, 110], "600 K": [130, 130, 130, 110], "900 K": [130, 130, 130, 120]}, "conductivity_over_relaxation_time_by_axis_1e18_per_ohm_m_s": {"a": {"300 K": [84, 84, 81, 54], "600 K": [80, 80, 78, 55], "900 K": [79, 79, 77, 60]}, "c": {"300 K": [230, 230, 220, 210], "600 K": [230, 230, 230, 220], "900 K": [240, 240, 240, 240]}}, "undoped_seebeck_coefficient_microvolt_per_K": {"300 K": 27, "600 K": 37, "900 K": 32}, "undoped_seebeck_coefficient_with_scattering_by_density_of_states_microvolt_per_K": {"300 K": 0, "600 K": -14, "900 K": -18}, "undoped_seebeck_coefficient_by_axis_microvolt_per_K": {"a": {"300 K": 47, "600 K": 78, "900 K": 88}, "c": {"300 K": 12, "600 K": 9, "900 K": -4}}, "undoped_conductivity_over_relaxation_time_1e18_per_ohm_m_s": {"300 K": 130, "600 K": 130, "900 K": 130}, "undoped_conductivity_over_relaxation_time_by_axis_1e18_per_ohm_m_s": {"a": {"300 K": 84, "600 K": 80, "900 K": 79}, "c": {"300 K": 230, "600 K": 230, "900 K": 240}}, "undoped_carriers_of_each_sign_per_cm3": {"300 K": 1.3e+21, "600 K": 1.4e+21, "900 K": 1.5e+21}, "fermi_level_above_the_conduction_band_bottom_eV": {"300 K": [0.21, 0.21, 0.22, 0.27], "600 K": [0.22, 0.22, 0.23, 0.28], "900 K": [0.24, 0.24, 0.24, 0.29]}, "conductivity_mass_in_electron_masses": {"300 K": [0.61, 0.61, 0.62, 0.7], "600 K": [0.63, 0.63, 0.63, 0.7], "900 K": [0.66, 0.66, 0.66, 0.71]}, "seebeck_mass_in_electron_masses": {"300 K": [0.43, 0.43, 0.44, 0.63], "600 K": [0.75, 0.75, 0.76, 0.94], "900 K": [1.0, 1.0, 1.0, 1.2]}, "overlap_of_these_bands_eV": 0.43}, "structure": {"cell": {"a": 9.282, "c": 3.036}, "sites": [["Sc", "4g", 0.1751, 0.6751, 0], ["Rh", "2c", 0, 0.5, 0.5], ["Rh", "8j", 0.0707, 0.2163, 0.5], ["Al", "2a", 0, 0, 0], ["B", "4g", 0.3757, 0.8757, 0]], "relaxed_in": "r²SCAN", "starting_structure": "a calculated one from the Materials Cloud three-dimensional crystals database, as copied in the data set Massive Atomic Diversity"}, "ground_state": {"method": "r²SCAN", "program": "dft", "energy_above_hull_meV_per_atom": 0, "magnetic_order": "none"}, "notes_on_the_results": {"notes": ["The undoped crystal's own electrons and holes change the coefficient by 10 μV/K or more up to 10²¹ per cm³ at 300 K, up to 10²¹ at 600 K and up to 10²¹ at 900 K, and the second set's often at heavier doping and lower temperature too. Those values, of which some even have their sign reversed, hang on the overlap, and on giving electrons and holes the same relaxation time. r²SCAN can close a real gap.", "The bands have an overlap of 0.43 eV, against an overlap of 0.43 eV without spin–orbit coupling. A narrow gap or an overlap can change much with the method, and these results with it.", "Within 0.3 eV of their bottom, the conduction bands have minima at a point near k = (0.5, 0, 0.48) (4 valleys), at a point near k = (0, 0, 0.48) (2 valleys, 0.02 eV higher), at Z (one valley, 0.20 eV higher) and at a point near k = (0.1, 0, 0.5) (one valley, 0.30 eV higher). Here k is in the reciprocal axes of the conventional cell. Valleys with a barrier of under 15 meV between them count as one. Where two bands cross, the interpolation can make the crossing look like a valley.", "The sums count the calculated bands' states within 1.2 eV of the band edges, with BoltzTraP2's limit on the Fermi function's argument (fd._FD_XMAX) set to 60. For the second set, our script finds the mean squared velocity at each energy in bins of 0.005 meV, on up to eight randomly shifted k-meshes.", "BoltzTraP2 interpolated the bands from 1,612 k-points that symmetry leaves distinct, and misses further points near the edges by about 3 meV. The crystal's lattice planes lie up to 9.3 Å apart, so each k-point near a band edge was put on a line of 12 across the zone, at right angles to those planes. As a check, the sums were repeated with lines of half as many, and on a coarser mesh of the interpolated bands, each time with other random shifts. That changes the given tables of Seebeck coefficients and conductivities by 2% or less, with a coefficient's size taken as at least 86 μV/K and at most 500.", "If the real crystal has a gap, even HSE06 may leave it too narrow or closed, since the structure was relaxed without one, which can move the bonds that set it.", "The undoped values hang on the overlap, and the coefficient above all on the assumption that electrons and holes have the same relaxation time. At 600 and 900 K the two sets disagree even in its sign, so the bands alone don't settle it.", "No doping that was calculated gives the coefficient the carriers' own sign, so they have no power factor."]}, "run_times": {"this_property": ["r²SCAN+SOC single point with band energies, 6 runs (20 atoms, 224 k-points): from 54 s (bands at 27 k-points) to 80 s (bands at 126 k-points) on 16 vCPUs, summing to 7.2 min.", "r²SCAN+SOC single point with band energies, 7 runs (20 atoms, 224 k-points): from 74 s (bands at 143 k-points) to 3.2 min (bands at 144 k-points) on 16 vCPUs (Intel Xeon), summing to 17 min.", "BoltzTraP2, band interpolation and Boltzmann transport, 3 runs (20 atoms, 23 bands): from 39 s (1,267 irreducible k-points) to 71 s (1,612 irreducible k-points) on 4 vCPUs, summing to 3.0 min.", "BoltzTraP2, band interpolation and search for valleys (20 atoms, 23 bands, 614 irreducible k-points): 14 s on 4 vCPUs (AMD EPYC).", "Together these used 6.5 vCPU-hours."]}}